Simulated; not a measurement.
{"formula": "Cu2CdGeSe2S2", "space_group": "C2", "property": "core-level shift in X-ray photoemission", "of": {"line": "Cd 3d", "reference": "cadmium, in space group 194"}, "method": {"name": "r²SCAN without spin–orbit coupling, with a core electron taken out of one atom in a supercell of 48 atoms, and the valence electrons relaxed (ΔSCF). Our own script subtracts the reference crystal's result", "program": "VASP 6.6.1, with our DFT code and pydefect 0.10.1 for a charged supercell's images", "known_error": "In our tests on 31 lines of mostly covalent crystals with a gap and no oxygen or halogen, it missed the measured shifts by 0.3 eV on average, usually too high, and by about 0.9 in diamond, AlN and ZnS, while in ionic oxides most shifts were about 1 eV too high."}, "notes": ["The hole leaves the supercell charged. The screening part includes a correction of +0.21 eV for its periodic images, with the electrons' permittivity of 9.3 to 10.4 that our DFT code gives in r²SCAN.", "Counted from the valence band's top, as the known error's measurements of such crystals are too, a shift tells as much of that top as of the atom's charge. Counted from the Fermi level, as most spectra are, the line would lie higher by up to that top's real distance from the conduction band. The top is r²SCAN's, whose error differs between kinds of state, so a small shift between two crystals with unlike tops may be the functional's.", "A positive shift is a higher binding energy than the reference's. The initial-state part is from the level's depth in the ground state, and the screening part is positive where the hole is screened less well than in the reference. Satellites, vibrations and surfaces are left out.", "The level's depth is from the crystal's own cell, and the screening part from two runs of the supercell with the same settings, with the hole and without. There the hole's atom is a species of its own, and the others may have softer PAW files.", "The reference was calculated at its measured structure.", "The remaining notes are on the crystal's structure and ground state.", "r²SCAN puts Cu's and Ag's filled d levels too high, so such a compound's gap is typically 0.6 to 1.1 eV too narrow, and can close."], "structure": {"cell": {"a": 12.092, "b": 5.626, "c": 5.64, "beta": 117.02}, "sites": [["Cu", "4c", 0.2505, 0, 0.2798], ["Cd", "2a", 0, 0.4955, 0], ["Ge", "2b", 0, 0.015, 0.5], ["Se", "4c", 0.1381, 0.7775, 0.8663], ["S", "4c", 0.1313, 0.2344, 0.4021]], "relaxed_in": "r²SCAN", "starting_structure": "a calculated one from the Open Quantum Materials Database"}, "values": {"binding_energy_from_the_valence_band_top_eV": 405.2, "binding_energy_shift_eV": 0.0, "initial_state_part_eV": -0.86, "screening_part_eV": 0.85, "counted_from": "the valence band's top", "reference_counted_from": "the Fermi level"}, "ground_state": {"method": "r²SCAN", "program": "our DFT code", "energy_above_hull_meV_per_atom": 12, "magnetic_order": "none"}, "run_times": {"this_property": ["Our DFT code, r²SCAN DFPT permittivity and Born charges with their ground state (8 atoms, 200 k-points, further k-points of its own for the field's response): 77 s on 16 vCPUs (AMD EPYC).", "pydefect, image-charge correction: 2 s on 4 vCPUs (AMD EPYC).", "Its runs, timed or not, include those on its reference."]}}